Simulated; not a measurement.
{"formula": "BaBi2Ga2O7", "space_group": "C2", "property": "refractive index and optical absorption", "method": {"name": "r²SCAN by independent particles, moved to HSE06's gap, without excitons, local fields, phonons or spin–orbit coupling", "program": "dft", "known_error": "In our tests on 54 crystals with direct gaps over 1.2 eV, it missed the refractive index measured below the gap by 3% on average, while Abbe numbers were about a quarter too high, and absorption near the edge was often only half the measured."}, "notes": ["If p, d or f levels of Bi form a band edge, spin–orbit coupling mixes them, which can brighten a weak or forbidden transition, though not one that parity forbids, and can shrink the spread between polarisations.", "Coordinates of k are in the reciprocal axes of the conventional cell.", "The remaining notes are on the crystal's structure and ground state.", "With spin–orbit coupling a gap in r²SCAN is usually too narrow, so it needn't be nearer the real one than the gap without."], "caution": "Some of these results are doubtful; see the notes after them.", "structure": {"cell": {"a": 9.858, "b": 5.453, "c": 8.574, "beta": 111.51}, "sites": [["Ba", "2a", 0, 0, 0], ["Bi", "4c", 0.2115, 0.9691, 0.6447], ["Ga", "4c", 0.0586, 0.5046, 0.719], ["O", "2b", 0, 0.6159, 0.5], ["O", "4c", 0.0827, 0.1714, 0.7436], ["O", "4c", 0.0816, 0.5966, 0.198], ["O", "4c", 0.2275, 0.6848, 0.8127]], "relaxed_in": "r²SCAN", "starting_structure": "a calculated one from the Alexandria database"}, "values": {"refractive_index_at_long_wavelengths": 1.93, "electronic_permittivity": 3.73, "refractive_index_at_589_nm": 1.99, "refractive_index_at_589_nm_by_polarisation": {"perpendicular to the ab plane": 1.92, "along a": 2.02, "along b": 2.02}, "birefringence_at_long_wavelengths": 0.083, "birefringence_at_589_nm": 0.098, "abbe_number": 23, "onset_of_direct_absorption_at_1_per_μm_eV": 4.24, "onset_above_band_gap_eV": 0.09, "onset_of_direct_absorption_at_10_per_μm_eV": 4.48, "direct_absorption_at_589_nm_per_μm": 0, "efficiency_of_an_ideal_solar_cell_0.5_μm_thick_by_direct_absorption_percent": 0.0}, "ground_state": {"method": "r²SCAN", "program": "dft", "energy_above_hull_meV_per_atom": 41, "magnetic_order": "none"}, "notes_on_the_results": {"notes": ["Every transition is moved up by 0.73 eV, which makes the least direct gap 4.24 eV, as in HSE06. The band gap in HSE06 is 4.15 eV, and without phonons nothing is absorbed between the two.", "The transition across r²SCAN's least direct gap, at a point near k = (0.97, 0.26, −0.23), is weak: its Kane energy 2|p|²/m is 0.81 eV, as a mean over polarisations. The first transition at that point whose mean Kane energy is 1 eV or more lies 2.02 eV higher.", "Some polarisation reaches 1 per μm at 4.24 eV, and at 4.59 eV all of them do, a spread of 0.35 eV. The first polarisation lies along b and the last nearly perpendicular to the ab plane, 90° apart.", "Up to 11 eV, the mean ε₂, smoothed, has peaks of 2.1 at 4.8 eV, 3.6 at 5.5 eV and 4.4 at 6.8 eV.", "Spin–orbit coupling, which is left out, narrows the least direct gap by 0.12 eV, and may move the onsets by as much.", "The onsets share the error of HSE06's gap. In our tests on crystals other than halides to which it gave 4 to 6 eV, HSE06 missed 14 measured band gaps by 0.4 eV on average, nearly always too narrow, and 28 edges of absorption by as much, either way.", "The remaining notes are on the crystal's structure and ground state.", "Without spin–orbit coupling, a wide gap in r²SCAN of an oxide of Bi is typically within about 10% of the measured edge of absorption."]}, "run_times": {"this_property": ["HSE06 single point with band energies (12 atoms, 30 k-points, bands at 7 k-points): 42 s on 16 vCPUs (AMD EPYC).", "r²SCAN single point with independent-particle optics, 2 runs (12 atoms, 75 k-points): 22 s (1 k-point for the optics, 29 empty bands) and 4.2 min (48 empty bands) on 4 vCPUs (AMD EPYC).", "Together these used 30 vCPU-minutes."]}}